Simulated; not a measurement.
{"formula": "NH4AlF4", "space_group": "P4_2/mbc", "property": "effective masses", "method": {"name": "r²SCAN+rVV10 without spin–orbit coupling or phonons, as the bare bands' conductivity masses, averaged over each edge's carriers at 300 K", "program": "The DFT code and BoltzTraP2 26.3.1", "known_error": "We have no test on bands as narrow as its holes', whose masses depend strongly on the functional, and whose real carriers often hop as small polarons, while in our tests the electrons' masses of 12 semiconductors were 8% off HSE06's."}, "notes": ["A carrier's mass is the harmonic mean over directions.", "The distance to the next band is the least at one k-point, among the states within 0.1 eV of the edge.", "The remaining notes are on the crystal's structure and ground state.", "The gap in r²SCAN+rVV10 is typically 20 to 30% too narrow, by our tests."], "values": {"electron_mass_mₑ": 0.54, "electron_masses_by_direction_mₑ": {"in the ab plane": 0.53, "along c": 0.55}, "electron_density_of_states_mass_mₑ": 0.54, "effective_density_of_conduction_states_at_300_K_per_cm3": 9.8e+18, "conduction_bottom_at": "Γ", "distance_to_the_next_conduction_band_eV": 0.81, "hole_mass_mₑ": 4.8, "hole_masses_by_direction_mₑ": {"in the ab plane": 4.7, "along c": 4.8}, "hole_density_of_states_mass_mₑ": 6.9, "effective_density_of_valence_states_at_300_K_per_cm3": 4.5e+20, "valence_top_at": "Γ", "distance_to_the_next_valence_band_eV": 0.0}, "structure": {"cell": {"a": 5.016, "c": 12.609}, "sites": [["N", "4b", 0, 0, 0.25], ["H", "16i", 0.0013, 0.1684, 0.2033], ["Al", "4c", 0, 0.5, 0], ["F", "8f", 0, 0.5, 0.1407], ["F", "8h", 0.1958, 0.1962, 0]], "relaxed_in": "r²SCAN+rVV10", "starting_structure": "a measured one from the Crystallography Open Database"}, "ground_state": {"method": "r²SCAN+rVV10", "program": "dft", "energy_above_hull_meV_per_atom": 0, "magnetic_order": "none"}, "notes_on_the_results": {"notes": ["Two bands meet at the valence top."]}, "run_times": {"this_property": ["r²SCAN+rVV10 single point with band energies, 6 runs (40 atoms, 32 k-points): from 7 s (bands at 16 k-points) to 30 s (bands at 320 k-points) on 16 vCPUs (AMD EPYC), summing to 87 s.", "BoltzTraP2, band interpolation and Boltzmann transport (40 atoms, 10 bands, 270 irreducible k-points): 14 s on 4 vCPUs (AMD EPYC).", "Together these used 24 vCPU-minutes."]}}